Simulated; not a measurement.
{"formula": "K2InPuBr6", "space_group": "P2_1/c", "property": "relaxed structure and formation energy", "method": {"name": "r²SCAN+rVV10", "program": "dft", "known_error": "On compounds of Pa to Cm in our tests, with or without rVV10, it missed over 50 measured formation enthalpies by 0.07 to 0.08 eV per atom and 147 volumes by 2.2% on average."}, "notes": ["A learned potential took the relaxation's first steps, and DFT finished it. No distortion of lower symmetry was looked for, except any that an order of spins or orbitals brings, so the crystal may be unstable against one.", "The values with spin–orbit coupling rest on a further run, with no atom moved and the spins started along c. All the others leave it out. With Pa to Cm we haven't tested the coupling's effect on the formation energy against measurement, and it can differ much between functionals and between programs.", "The hull is built from a list of measured and predicted phases of these elements, in the same method. Most of those were relaxed by a learned potential and then loosely by DFT, which in a few left the potential's cell as it was.", "In our tests the cohesive energies of Th to Cm missed by up to 1 eV per atom.", "The density takes Pu's mass number as 244.", "A label such as Br1 counts that element's sites, in the structure's order.", "The formation energy is relative to bcc K, fcc In, distorted δ-Pu (not its usual form, antiferromagnetic in r²SCAN+rVV10, unlike the real metal) and solid Br₂.", "Our list of phases has no other structure of this formula, so none was compared.", "A partly filled 5f shell has several states in r²SCAN, and a calculation can end in one that is up to 0.1 eV per atom above the lowest, with another gap and another ranking of the magnetic orders.", "The moments on plutonium are the spins alone, without the orbital moment, which opposes the spin and is usually as large or larger. The real moments on plutonium, and their order, may be quite different, or they may vanish. With five 5f electrons plutonium's real moment is about 1 μB at most, and with six it is zero, so a larger spin here doesn't mean a larger real moment.", "Plutonium has no stable isotope, so this crystal is radioactive.", "With spin–orbit coupling a gap in r²SCAN+rVV10 is usually too narrow, so it needn't be nearer the real one than the gap without.", "r²SCAN+rVV10 can choose the wrong magnetic order, or give one to a crystal that really has none."], "caution": "Some of these results are doubtful; see the notes after them.", "structure": {"cell": {"a": 7.532, "b": 8.497, "c": 12.897, "beta": 121.52}, "sites": [["K", "4e", 0.1984, 0.0994, 0.7438], ["In", "2a", 0, 0, 0], ["Pu", "2d", 0.5, 0, 0.5], ["Br", "4e", 0.1256, 0.1681, 0.4404], ["Br", "4e", 0.2729, 0.7087, 0.4231], ["Br", "4e", 0.4134, 0.0616, 0.2599]], "relaxed_in": "r²SCAN+rVV10", "before_relaxation": {"source": "a calculated one from the Alexandria database", "space_group": "P2_1/c", "cell": {"a": 7.856, "b": 8.514, "c": 13.747, "beta": 123.78}, "sites": [["K", "4e", 0.2126, 0.084, 0.7466], ["In", "2a", 0, 0, 0], ["Pu", "2d", 0.5, 0, 0.5], ["Br", "4e", 0.141, 0.1794, 0.4356], ["Br", "4e", 0.2621, 0.7131, 0.4278], ["Br", "4e", 0.4029, 0.057, 0.2672]]}}, "values": {"formation_energy_eV_per_atom": -1.706, "energy_above_hull_meV_per_atom": 51, "cohesive_energy_eV_per_atom": 3.41, "band_gap_eV": 1.05, "gap_is_direct": false, "least_direct_gap_eV": 1.07, "density_g_per_cm3": 4.33, "volume_Å3_per_atom": 35.18, "magnetic_order": "ferromagnetic", "kind_of_order_is_decided_in_this_method": false, "net_moment_μB_per_formula_unit": 5.0, "formation_energy_with_spin_orbit_eV_per_atom": -1.692, "band_gap_with_spin_orbit_eV": 0.85, "dimensions_of_bonding": 3, "is_polar": false, "nearest_neighbours_Å": {"Pu–Br": 2.86, "In–Br": 3.19, "K–Br": 3.25}, "neighbours": {"K": "7 Br at 3.25 to 3.70 Å [1 more Br at 4.16 Å]", "In": "6 Br (2 at 3.19, 2 at 3.21 and 2 at 3.24 Å) [InBr₆ octahedron, angles 82 to 98°]", "Pu": "6 Br (2 at 2.86, 2 at 2.87 and 2 at 2.88 Å) [PuBr₆ octahedron]", "Br1": "1 Pu at 2.88 Å, 1 In at 3.19 Å and 3 K (1 at 3.27, 1 at 3.48 and 1 at 3.70 Å)", "Br2": "1 Pu at 2.87 Å, 1 In at 3.24 Å and 2 K at 3.34 and 3.45 Å", "Br3": "1 Pu at 2.86 Å, 1 In at 3.21 Å and 2 K at 3.25 and 3.26 Å"}, "lowest_mixture_of_other_formulas": [{"formula": "K2PuBr5", "space_group": "Pnma", "share_of_atoms": 0.8, "formation_energy_eV_per_atom": -2.012, "structure_is_by_analogy": true}, {"formula": "InBr", "space_group": "Cmcm", "share_of_atoms": 0.2, "formation_energy_eV_per_atom": -0.741, "structure_is_from": "the Materials Project"}], "energy_above_that_mixture_meV_per_atom": 51}, "notes_on_the_results": {"notes": ["Through its 6 Br, In shares corners with 6 Pu. Through its 6 Br, Pu shares corners with 6 In. That count leaves out K.", "The magnetic order is undecided, since the lowest states are too close to rank with confidence.", "The gap depends on the order: in r²SCAN+rVV10 and on the same k-points, another state, with opposed spins and no net moment, has a gap that is 0.06 eV wider.", "The magnetic order is in doubt, since the runs that ranked the orders may have filled the orbitals differently.", "The band gap is indirect, from the zone-boundary point k = (0.5, 0, 0) to the zone-boundary point k = (0.5, 0.5, −0.5). Both edges of the gap belong to the majority spin. The least direct gap within one spin lies at the zone-boundary point k = (0.5, 0.5, −0.5). r²SCAN puts the filled 5f levels of plutonium too high and the empty ones too low, so the real gap may be much wider than r²SCAN's, as it was by 1.5 to 2 eV in our tests of three dioxides. Here k is in the reciprocal axes of the conventional cell."]}, "run_times": {"relaxation_and_ground_state": ["The learned potential PET-OMat, first guess at the structure, which DFT may not use (20 atoms): 11 s on 4 vCPUs (AMD EPYC).", "r²SCAN+rVV10 single point, 10 runs (spin-polarised): from 49 s (20 atoms, 16 k-points, light settings) to 13 min (40 atoms, 9 k-points, light settings) on 16 vCPUs (Intel Xeon), summing to 33 min.", "r²SCAN+rVV10 single point (40 atoms, 32 k-points, spin-polarised): 7.9 min on 32 vCPUs (Intel Xeon).", "r²SCAN+rVV10 relaxation, 4 runs (20 atoms, spin-polarised): from 5.9 min (60 k-points, 2 steps) to 17 min (18 k-points, 14 steps) on 16 vCPUs (Intel Xeon), summing to 39 min.", "r²SCAN+rVV10 relaxation, 2 runs (40 atoms, spin-polarised, 2 steps): 8.8 min (9 k-points) and 17 min (32 k-points) on 32 vCPUs (Intel Xeon).", "r²SCAN+rVV10 relaxation, with its SCF unconverged, 3 runs (spin-polarised): from 4.3 min (20 atoms, 18 k-points) to 8.8 min (40 atoms, 32 k-points) on 16 vCPUs (Intel Xeon), summing to 18 min.", "r²SCAN+rVV10 single point with band energies, 3 runs (20 atoms, spin-polarised): from 7.2 min (12 k-points, bands at 13 k-points) to 11 min (64 k-points, bands at 44 k-points) on 16 vCPUs (Intel Xeon), summing to 27 min.", "r²SCAN+rVV10+SOC single point with band energies, 2 runs (20 atoms, 12 k-points): 7.2 min (bands at 13 k-points) and 35 min (with a search for the band edges over many further k-points) on 16 vCPUs (Intel Xeon).", "Together these used 60 vCPU-hours."]}}